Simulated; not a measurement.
{"formula": "MgNi2O4", "space_group": "I4_1/amd", "property": "refractive index and optical absorption", "method": {"name": "r²SCAN+U by independent particles, moved to HSE06's gap, without excitons, local fields, phonons or spin–orbit coupling", "program": "dft", "known_error": "We have no test on magnets, and in our tests on 54 other crystals with direct gaps over 1.2 eV, it missed the refractive index measured below the gap by 3% on average."}, "notes": ["HSE06 can hold up moments and open a false gap in a compound that is really a metal, as many with one d electron or a mixed valence are.", "The onsets share the error of HSE06's gap. In our tests on 44 magnetic insulators of 3d metals, HSE06 missed the measured gap, mostly an edge of absorption, by 0.7 eV on average, and was usually too wide.", "Coordinates of k are in the reciprocal axes of the conventional cell.", "The remaining notes are on the crystal's structure and ground state.", "In our tests on oxides, the gap in r²SCAN with a U missed measured ones by 0.5 eV on average, and was about as often too wide as too narrow.", "r²SCAN+U can choose the wrong magnetic order, or give one to a crystal that really has none."], "caution": "Some of these results are doubtful; see the notes after them.", "structure": {"origin_choice": 2, "cell": {"a": 5.611, "c": 8.863}, "sites": [["Mg", "4a", 0, 0.75, 0.125], ["Ni", "8d", 0, 0, 0.5], ["O", "16h", 0, 0.0248, 0.2615]], "relaxed_in": "r²SCAN+U (U = 2.4 eV on Ni)", "starting_structure": "a calculated one from the Materials Project"}, "values": {"refractive_index_at_long_wavelengths": 2.39, "electronic_permittivity": 5.71, "refractive_index_at_589_nm": 2.81, "refractive_index_at_589_nm_by_polarisation": {"across c": 2.83, "along c": 2.78}, "birefringence_at_long_wavelengths": 0.292, "birefringence_at_589_nm": 0.051, "abbe_number": null, "onset_of_direct_absorption_at_1_per_μm_eV": 2.2, "onset_above_band_gap_eV": 0.38, "onset_of_direct_absorption_at_10_per_μm_eV": 2.31, "direct_absorption_at_589_nm_per_μm": 0, "efficiency_of_an_ideal_solar_cell_0.5_μm_thick_by_direct_absorption_percent": 14.6}, "ground_state": {"method": "r²SCAN+U", "program": "dft", "energy_above_hull_meV_per_atom": 37, "magnetic_order": "ferromagnetic"}, "notes_on_the_results": {"notes": ["Every transition is moved up by 1.56 eV, which makes the least direct gap 2.20 eV, as in HSE06. The band gap in HSE06 is 1.83 eV, and without phonons nothing is absorbed between the two.", "The transition across r²SCAN+U's least direct gap, at a point near k = (0.48, 0.42, 0.5), is weak: its Kane energy 2|p|²/m is 0.03 eV, as a mean over polarisations (0.04 across c and 0.00 along c). The first transition at that point whose mean Kane energy is 1 eV or more lies 1.74 eV higher.", "Up to 9 eV, the mean ε₂, smoothed, has peaks of 4.2 at 2.9 eV, 6.7 at 4.5 eV and 6.1 at 5.6 eV.", "The mean index rises by 0.0884 from 656 to 486 nm, for an Abbe number of 20.6, which doesn't count, since the crystal absorbs at or near those wavelengths.", "Sunlight (AM1.5G) offers 18.9 mA/cm² above the band gap of 1.83 eV, of which a film 500 nm thick on a mirror, with no reflection at its front, absorbs 10.5 by direct transitions. With only the radiative loss of a perfect absorber with that gap, a film's efficiency would be 14.6%. With so indirect a gap a real film also absorbs with a phonon's help, as silicon does, and could be far more efficient. That is as uncertain as the absorption near the edge.", "The shift exceeds the gap that it corrects, so the strength of the absorption near the edge is uncertain. Where that absorption is strong, the index is uncertain too, even at long wavelengths. In a magnet one shift for all transitions is crude, and those within an ion's own shell, which colour many such crystals, are missing.", "The remaining notes are on the crystal's structure and ground state.", "Another structure of this formula, one from our own calculations in space group Imma, lies 34 meV per atom below the crystal.", "The gap depends on the magnetic order: on the k-points of the final runs in r²SCAN+U, an order with opposed spins at +3.9 meV per Ni has a gap about 0.4 eV wider than the given order's."]}, "run_times": {"this_property": ["HSE06 single point with band energies (14 atoms, 75 k-points, bands at 2 k-points, spin-polarised): 38 s on 16 vCPUs (AMD EPYC).", "r²SCAN+U single point with independent-particle optics, 2 runs (14 atoms, 8×8×8 k-mesh, spin-polarised): 33 s (1 k-point for the optics, 38 empty bands) and 3.4 min (55 empty bands) on 16 vCPUs.", "Together these used 73 vCPU-minutes."]}}